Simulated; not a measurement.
{"formula": "AgTaO3", "space_group": "Cmcm", "property": "band gap under pressure", "method": {"name": "r²SCAN, from cells of slightly less and more volume with the shape and atoms relaxed, at 0 K", "program": "dft", "known_error": "In our tests of r²SCAN on nine mostly stiff crystals without moments, the gap's dE/d ln V was on average 1.0 eV from the measured one and its dE/dP 7 meV per GPa, though a soft crystal's error per GPa can be many times that."}, "notes": ["The slopes leave out spin–orbit coupling, which can change them.", "The remaining notes are on the crystal's structure and ground state.", "r²SCAN puts Cu's and Ag's filled d levels too high, so such a compound's gap is typically 0.8 to 1.5 eV too narrow, and can close."], "caution": "Some of these results are doubtful; see the notes after them.", "structure": {"cell": {"a": 7.813, "b": 7.874, "c": 7.878}, "sites": [["Ag", "4c", 0, 0.0039, 0.25], ["Ag", "4c", 0, 0.5056, 0.25], ["Ta", "8d", 0.25, 0.25, 0], ["O", "8e", 0.2136, 0, 0], ["O", "8f", 0, 0.2845, 0.0337], ["O", "8g", 0.216, 0.7445, 0.25]], "relaxed_in": "r²SCAN", "starting_structure": "a calculated one from the Open Quantum Materials Database"}, "values": {"gap_slope_with_pressure_meV_per_GPa": -21.2, "gap_slope_with_log_volume_eV": 3.93, "least_direct_gap_slope_with_log_volume_eV": 3.93, "hydrostatic_bulk_modulus_GPa": 185}, "ground_state": {"method": "r²SCAN", "program": "dft", "energy_above_hull_meV_per_atom": 0, "band_gap_eV": 2.16, "band_gap_with_spin_orbit_eV": 2.08, "magnetic_order": "none"}, "notes_on_the_results": {"notes": ["With 2% less and more volume (steps of 0.02 in ln V), and the shape and atoms relaxed, the pressure changes by +3.89 and −3.52 GPa, which is a bulk modulus of 185 GPa. Each 1% of volume changes a by 0.40%, b by 0.29% and c by 0.31%.", "The r²SCAN gap changes by −79 meV when squeezed and by +78 meV when stretched, so dE/d ln V is 3.93 eV and dE/dP is −21.2 meV per GPa.", "The gap stays direct, so the least direct gap has nearly the same slope.", "Its elastic constants didn't settle whether the structure is mechanically stable, and these results are for it with its symmetry kept."]}, "run_times": {"this_property": ["r²SCAN relaxation in a fixed cell, 6 runs (20 atoms, 150 k-points): from 9 s (1 step) to 36 s (5 steps) on 16 vCPUs, summing to 1.9 min.", "r²SCAN single point with band energies, 2 runs (20 atoms, 32 k-points, bands at 41 k-points): 21 to 22 s each on 4 vCPUs (AMD EPYC).", "r²SCAN single point with band energies (20 atoms, 32 k-points, bands at 42 k-points): 7 s on 16 vCPUs (AMD EPYC).", "Together these used 35 vCPU-minutes."]}}